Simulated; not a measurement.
{"formula": "NaYbS2", "space_group": "R-3m", "property": "relaxed structure and ground state", "method": {"name": "MS2", "program": "VASP 6.6.1", "in_general": "The crystal is relaxed with density functional theory in VASP, a plane-wave PAW code, using MS2, a meta-GGA functional, with spin. DFT starts from a learned potential's guess (PET-MAD or PET-OMat) where that lies near the starting structure, and from the starting structure too where the guess goes far. A few collinear magnetic orders are tried wherever a moment survives, and the relaxation keeps the starting symmetry unless such an order lowers it. All this is at 0 K, for perfectly ordered crystals, without zero-point energy, spin–orbit coupling, a Hubbard U or long-range dispersion forces. VASP gives the energies, forces and stresses, and our own optimiser moves the atoms and the cell, with the stress corrected for the finite cutoff. In our tests, runs on one structure settled in states up to 0.17 eV per atom apart, and volumes were up to 8% too small.", "caveats": ["The ground state's runs didn't search the filling of the open d or f shell, so a state of lower energy, perhaps with a gap, may have been missed.", "In our tests on magnetic metals, MS2's runs in VASP on one structure settled in states up to 0.17 eV per atom apart."]}, "notes": ["Yb's 4f electrons are in the valence. Functionals often place such levels poorly, and we haven't tested MS2 on them."], "caution": "Some of these results are doubtful; see the notes after them.", "structure": {"cell": {"a": 3.939, "c": 19.461}, "sites": [["Na", "3a", 0, 0, 0], ["Yb", "3b", 0, 0, 0.5], ["S", "6c", 0, 0, 0.2418]], "relaxed_in": "MS2", "starting_structure": "a measured one from the Crystallography Open Database", "before_relaxation": {"space_group": "R-3m", "cell": {"a": 3.901, "c": 19.736}, "sites": [["Na", "3a", 0, 0, 0], ["Yb", "3b", 0, 0, 0.5], ["S", "6c", 0, 0, 0.2428]]}}, "values": {"volume_Å3_per_atom": 21.79, "density_g_per_cm3": 4.96, "formation_energy_eV_per_atom": -1.798, "band_gap_eV": 0.0, "magnetic_order": "antiferromagnetic", "net_spin_moment_μB_per_formula_unit": 0.0, "largest_atomic_spin_moment_μB": 0.78}, "measured": ["Measured at 293 K: a = 3.901 Å and c = 19.736 Å (Schleid and Lissner, European Journal of Solid State and Inorganic Chemistry 30, 829, 1993; COD 4030532). The relaxed volume is 0.5% larger. In the measured cell, the relaxed fractional coordinates put every atom within 0.02 Å of its measured place."], "notes_on_the_results": {"notes": ["Relaxed NaYbS₂: space group R-3m, 4 atoms in the primitive cell, 21.79 Å³ per atom, 4.96 g/cm³", "Neighbours: Na has 6 S at 2.89 Å [NaS₆ octahedron, angles 86 to 94°]. Yb has 6 S at 2.70 Å [YbS₆ octahedron, angles 86 to 94°]. S has 3 Yb at 2.70 Å and 3 Na at 2.89 Å. The shortest Na–Na distance is 3.94 Å, Yb–Yb 3.94 Å and Na–Yb 3.96 Å.", "Formation energy: −1.798 eV per atom, from bcc Na (space group Im-3m), fcc Yb (space group Fm-3m) and orthorhombic S₈ (space group Fddd).", "Magnetism: antiferromagnetic, with no net moment. Spins are opposed in 2/3 of the Yb–Yb pairs at 3.94 Å. The spins form alternating (101) layers, 3.4 Å apart. The moments within atomic spheres, whose radii are about 0.4 of each atom's shortest bond and so grow with it, are Yb ±0.78 μB.", "This is the lowest state found from 13 collinear starts. On the structure to which parallel spins first relaxed, rougher runs with fewer k-points give the states these energies in meV per Yb, by the share of Yb–Yb pairs that are opposed: 2/3 at 3.88 Å, 2/3 at 6.73 Å and half at 7.02 Å, −126; this order (2/3 at 3.88 Å, 2/3 at 6.73 Å and 1/3 at 7.02 Å), −126; 2/3 at 3.88 Å, 1/3 at 6.73 Å and 1/3 at 7.02 Å, −126; 2/3 at 3.88 Å, 1/3 at 6.73 Å and 2/3 at 7.02 Å, −125; parallel, 0. With each relaxed and with the full k-points, this state lies 9.5 meV per Yb below parallel spins. The order that is lowest in the list has no final run to set against this one, so the pattern of the opposed spins is in doubt. The list leaves out further states, from −125 up.", "The list's differences are far larger than the final runs', so its states probably have other fillings of the orbitals, and those differences aren't couplings of the spins.", "Band gap (MS2): none, so it is a metal. The density of states at the Fermi level, averaged over about 0.1 eV, is 0.43 per eV per atom."], "on_the_method": {"caveats": ["The order that is lowest in the list has no final run to set against this one, so the pattern of the opposed spins is in doubt."]}}, "run_times": {"this_calculation": ["VASP, MS2 single point, 11 runs (light settings): from 2.8 min (4 atoms, 256 k-points) to 3.5 h (8 atoms, 128 k-points, spin-polarised) on 4 vCPUs, summing to 6.4 h.", "VASP, MS2 single point, 10 runs (spin-polarised): from 33 min (8 atoms, 270 k-points) to 5.9 h (8 atoms, 800 k-points) on 16 vCPUs, summing to 21 h.", "The learned potential PET-OMat, finite-difference Hessian to precondition DFT's relaxation, 6 runs: from 8 s (8 atoms) to 11 s (4 atoms) on 4 vCPUs, summing to 58 s.", "VASP, MS2 relaxation, 6 runs (spin-polarised): from 31 min (4 atoms, 242 k-points, 4 steps) to 2.5 h (8 atoms, 128 k-points, 7 steps) on 16 vCPUs (AMD EPYC), summing to 8.1 h.", "VASP, MS2 relaxation, 2 runs (8 atoms, 800 k-points, spin-polarised): 3.1 h (3 steps) and 7.5 h (5 steps) on 32 vCPUs.", "VASP, MS2 single point with band energies (8 atoms, 800 k-points, bands at 180 k-points, spin-polarised): 3.9 h on 32 vCPUs (AMD EPYC).", "Together these used 958 vCPU-hours."]}}